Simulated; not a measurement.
{"formula": "Ba2SrAl2As4", "space_group": "C2/m", "property": "dielectric response", "method": {"name": "r²SCAN perturbation theory for the field, and r²SCAN+rVV10 finite displacements for the vibrations, at 0 K", "program": "dft", "known_error": "In our tests against measurements, in r²SCAN, electronic permittivities of main-group and closed-shell compounds were typically 4% too high (65 crystals), and static ones under 20 were 4% off (85, mostly measured at room temperature)."}, "notes": ["In our tests on crystals that have gaps under 1.5 eV and no Pb or Bi, the electronic permittivity was up to 40% off.", "The indices and the reflectance, at normal incidence, hold well below the gap and above the vibrations, and the polarisability is by Clausius and Mossotti's relation. A single permittivity is a mean over directions, and the single index and the reflectance follow from the mean electronic permittivity. The principal indices are listed lowest first, and the birefringence is their spread.", "Tensors have x along a and y in the plane of a and b, and a Born tensor is that of the atom at its site's listed position, with a row for each direction of the field. An element's sites are numbered in the structure's order.", "The listed frequencies are harmonic, at Γ and transverse, with each degenerate set given once. Stability away from Γ wasn't calculated."], "caution": "Some of these results are doubtful; see the notes after them.", "structure": {"cell": {"a": 16.29, "b": 4.175, "c": 7.9, "beta": 110.69}, "sites": [["Ba", "4i", 0.124, 0, 0.5448], ["Sr", "2a", 0, 0, 0], ["Al", "4i", 0.3281, 0, 0.0263], ["As", "4i", 0.2123, 0, 0.1781], ["As", "4i", 0.4707, 0, 0.2592]], "relaxed_in": "r²SCAN+rVV10", "starting_structure": "a calculated one from the Alexandria database"}, "values": {"static_permittivity": 16.7, "electronic_permittivity": 8.79, "ionic_permittivity": 7.89, "refractive_index": 2.97, "principal_refractive_indices": [2.812, 3.028, 3.05], "birefringence": 0.238, "reflectance_below_the_gap": 0.246, "electronic_polarisability_Å3_per_formula_unit": 43.3, "static_permittivity_tensor": [[15.3, 0, 1.7], [0, 17.8, 0], [1.7, 0, 17.0]], "electronic_permittivity_tensor": [[8.26, 0, 0.6], [0, 9.17, 0], [0.6, 0, 8.95]], "born_charges_e": [{"site": "Ba", "mean": 2.77, "tensor": [[2.33, 0, 0.29], [0, 2.74, 0], [0.34, 0, 3.22]]}, {"site": "Sr", "mean": 2.26, "tensor": [[2.97, 0, -0.65], [0, 2.17, 0], [-1.06, 0, 1.65]]}, {"site": "Al", "mean": 2.0, "tensor": [[2.18, 0, 0.65], [0, 2.51, 0], [1.04, 0, 1.31]]}, {"site": "As1", "mean": -2.87, "tensor": [[-2.91, 0, -0.03], [0, -3.35, 0], [-0.23, 0, -2.36]]}, {"site": "As2", "mean": -3.03, "tensor": [[-3.09, 0, -0.58], [0, -2.99, 0], [-0.63, 0, -3.0]]}], "infrared_active_frequencies_cm-1": [65, 77, 91, 98, 116, 129, 158, 164, 184, 245, 295, 357], "permittivity_that_each_adds": [0.42, 1.22, 1.87, 0.0, 0.7, 0.77, 0.83, 0.63, 0.01, 0.81, 0.34, 0.28], "other_optical_frequencies_cm-1": [56, 71, 89, 103, 115, 130, 136, 165, 183, 240, 251, 376], "highest_polar_longitudinal_frequency_cm-1": 376}, "ground_state": {"method": "r²SCAN+rVV10", "program": "dft", "energy_above_hull_meV_per_atom": 25, "magnetic_order": "none"}, "notes_on_the_results": {"notes": ["The least direct gap is only 0.59 eV in r²SCAN+rVV10, whose gaps are usually too narrow, so the electronic permittivity and the figures that grow with it may be too large. In our tests r²SCAN's ε∞ was 7% above measurement in GaAs, but 29% in Cu₂O, whose band edge has d states.", "Of the 7.89 that the ions add to the mean permittivity, 1.87 comes from the vibration at 91 cm⁻¹ (kinetic energy 46% As and 43% Ba), 1.22 from that at 77 cm⁻¹ (57% Ba and 27% As) and 0.83 from that at 158 cm⁻¹ (54% As and 43% Sr). The lowest vibration that adds 0.1 or more is at 65 cm⁻¹ (37% As, 33% Ba and 20% Sr), and adds 0.42. The polar vibrations' mean frequency, weighted by what each adds and taken over inverse squares, is 106 cm⁻¹.", "The lowest optical vibration's kinetic energy is 98% Ba, and the highest one's 86% Al and 14% As.", "The structure's symmetry forbids piezoelectricity.", "The remaining notes are on the crystal's structure and ground state.", "At its size, the gap in r²SCAN+rVV10 is typically 20 to 40% too narrow, by our tests, and can be under half the real one."]}, "run_times": {"this_property": ["r²SCAN+rVV10 finite-difference Γ-point phonons with their ground state (9 atoms, 160 k-points): 3.2 min on 16 vCPUs (Intel Xeon).", "r²SCAN DFPT permittivity and Born charges with their ground state (9 atoms, 160 k-points, further k-points of its own for the field's response): 60 s on 16 vCPUs (AMD EPYC).", "Together these used 67 vCPU-minutes."]}}